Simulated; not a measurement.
{"formula": "VFe2Ru", "space_group": "F-43m", "property": "plasma frequency and Fermi velocity", "method": {"name": "r²SCAN", "program": "The DFT code and BoltzTraP2 26.3.1", "known_error": "In our tests on 28 metals, its plasma frequencies missed the measured ones by 13% in the median and were mostly too high, most of all in the magnets Fe and FeSn, at 1.7 and 2.6 times the measured."}, "notes": ["BoltzTraP2 interpolated the bands from 328 irreducible k-points. The sums over the Fermi surface are at 300 K, without spin–orbit coupling. The plasma frequency is Drude's, unscreened. All electrons are taken to have one mean free path λ, which isn't calculated. Correlations that make electrons heavier are left out.", "These are the figures of the magnetic order that is given, and can change much with that order.", "The remaining notes are on the crystal's structure and ground state.", "r²SCAN puts the magnetic metals Cr, Fe and Co too low in energy beside many of their compounds, so one that has been made can seem unstable, most of all where that element is among its competing phases.", "r²SCAN can give a metal moments that are too large, or that the real one lacks, and can choose the wrong order."], "caution": "The crystal's structure or ground state is in some doubt; see the notes after the results.", "values": {"plasma_frequency_eV": 3.03, "rms_fermi_velocity_1e5_m_per_s": 3.46, "resistivity_times_mean_free_path_1e-16_ohm_m2": 20.8, "spin_polarisation_of_current_percent": -23}, "structure": {"cell": {"a": 5.872}, "sites": [["V", "4a", 0, 0, 0], ["Fe", "4b", 0.5, 0.5, 0.5], ["Fe", "4c", 0.25, 0.25, 0.25], ["Ru", "4d", 0.75, 0.75, 0.75]], "relaxed_in": "r²SCAN", "starting_structure": "a calculated one from the Open Quantum Materials Database"}, "ground_state": {"method": "r²SCAN", "program": "dft", "energy_above_hull_meV_per_atom": 36, "magnetic_order": "ferrimagnetic"}, "notes_on_the_results": {"notes": ["The mean plasma frequency is 1.88 eV for the majority spin and 2.38 eV for the minority spin, which add in squares. In these sums the two spins have 0.12 and 0.26 states per eV and atom, with root-mean-square velocities of 3.83 and 3.28 × 10⁵ m/s. With one relaxation time, the current's spin polarisation is 23%, in favour of the minority spin.", "The remaining notes are on the crystal's structure and ground state.", "The ground state leaves out spin–orbit coupling, which is strong on Ru, and can change or remove the moments, and with them the order and any gap."]}, "run_times": {"this_property": ["r²SCAN single point with band energies, 5 runs (4 atoms, 16×16×16 k-mesh, spin-polarised): from 21 s (bands at 56 k-points) to 36 s (bands at 320 k-points) on 4 vCPUs (AMD EPYC), summing to 2.4 min.", "BoltzTraP2, band interpolation and Boltzmann transport, 3 runs (4 atoms, 8 bands): from 11 s (56 irreducible k-points) to 14 s (328 irreducible k-points) on 4 vCPUs (AMD EPYC), summing to 37 s.", "Together these used 12 vCPU-minutes."]}}